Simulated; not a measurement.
{"step": "Ru(CH2CHCH2)2(cod)* + H* → Ru(CH2CHCH2)(cod)* + CH3CHCH2*", "covered_by": "H*, 16 in the cell, or 10.1 a nm²", "abbreviations": {"cod": "1,5-cyclooctadiene, C8H12"}, "face": "Ru(0001)", "about": "Part of a network of reactions for the thermal atomic layer deposition of Ru on itself. The slab was cut from the crystal at rev-vdW-DF2's lattice (a = 2.711, c = 4.276 Å), and is 6.4 Å thick, with its lowest 50% of atoms held. In rev-vdW-DF2's tests of this slab with Cl, CO and an adatom, a finer k-mesh than the energies' moved an energy of adsorption by up to 0.01 eV (0.5%), a wider cell (where the site was the same) by 0.01 eV (0.6%), and more held layers by 0.07 eV (3.3%), where the percentages are of those energies' mean size.", "method": "Plane-wave PAW DFT in our DFT code. rev-vdW-DF2 made the structures and vibrations, from starts that learned potentials proposed, and r²SCAN+rVV10, optB88-vdW and RPBE are single points on those structures. optB88-vdW is close kin to rev-vdW-DF2, so their agreement shows little. RPBE has no dispersion, so it binds large fragments too weakly, to the slab and to each other. A star marks what is adsorbed. Energies are electronic, with no zero-point energy unless they say so. PET-MAD ran with D3 dispersion. The slab is Ru100, with its lowest 50 atoms held, in a cell of 1.59 nm² by 27.5 Å, with a dipole correction. Its k-mesh is 2×2 shifted for structures and 3×3 shifted for energies, which are extrapolated from a Gaussian smearing of 0.2 eV. Each energy had a search for lower electronic states. rev-vdW-DF2's also tested for a magnet, and the other methods have spin only where it found one. In a bond or a structure the slab's atoms are marked (s) and the layer's (l), and z is from the slab's highest atom under the layer alone. Atoms count as bonded within 1.22 times the sum of their covalent radii plus 0.1 Å, and hollows of different stacking aren't told apart. Wavenumbers are with the slab held still, so by the reduced mass the stretch of a bond to one of its atoms is too low, by up to about half where that atom is much the lighter. The layer is held still too, so the stretch of a heavy atom's bond to one of its light atoms can be several times too low. The layer's copies are spectators, and whatever the equation names is added to them. Every structure has that same count, which stay whole on the slab but are arranged anew, and its energy is taken against the layer alone, as its own search arranged it, which needn't be the lowest way. What is added can squeeze the spectators into the rest of a small cell, which can cost more than on a wide face at this coverage. Only a metal atom that is added, bare or in a complex, may bond to spectators, and not if one of its ligands is their like. Any other bond to one counts as another species, and so as another step. Whether such a layer would form, or last at a process's temperature, isn't tested here. Each reactant and product is at its lowest found, in a cell of its own with the whole layer. But Ru(CH2CHCH2)2(cod)* was sought by landing the free molecule, so a lower form may lie behind a barrier. A path may pass through such a form, and the values still count from the given one.", "the_layer_alone_in_rev-vdW-DF2": {"copies_by_their_bonds": {"H to 3 Ru": 16}}, "search": "The learned potential PET-MAD began 64 scans, tried tops in 288 further arrangements of the spectators, and refined the lowest. DFT tried 3 of its lowest paths, and a lower one may exist. Moves between sites, of the spectators too, are taken to be faster than the step.", "known_errors": ["Against 15 barriers of small molecules on Ru, Rh, Ir and NiAl, derived from measurements (three are those of functionals that match molecular beams, one of them RPBE), the mean absolute error was 0.41 eV (46% of the mean size) in rev-vdW-DF2, 0.50 (55%) in r²SCAN+rVV10, 0.35 (39%) in optB88-vdW and 0.16 (18%) in RPBE. On average rev-vdW-DF2 put the 7 from the gas 0.56 eV (77%) too low, the 5 splittings on the surface 0.29 eV (31%) too low and the 3 recombinations 0.28 eV (22%) too high. In rev-vdW-DF2, 29 differences between them of over 0.2 eV (0.87 on average) were 58% off, and 86% had the right sign. So rev-vdW-DF2 missed our pass mark (0.2 eV and 25%, with differences under 50% off and 85% right in sign). RPBE met it. Trends between faces are barely tested. No measured case had a halogen, a precursor or a large ligand, or was on Mo or a silicide.", "In all 26 whole reactions that were checked against tabulated enthalpies (of metal halides, carbonyls and RuO₄), all four methods put the way from the gaseous precursor to the film too far uphill, by a mean 1.6 to 1.9 eV a molecule (47% to 57% of the mean size). Their spread doesn't show this error, and how it's shared among the steps is unknown.", "That check is of clean faces. Among spectators only two values were checked, water's binding among O on Ru and CO's barrier to burning among O on Rh (with 0.44 of a layer, against the measured 0.5), and the mean absolute error was 0.18 eV (20% of the mean size) in rev-vdW-DF2, 0.33 (37%) in r²SCAN+rVV10, 0.18 (21%) in optB88-vdW and 0.27 (30%) in RPBE. These are too few for a pass.", "A lower arrangement may exist. A fragment that is no step's reactant has seldom had such a start.", "Of 161 random states and tops on covered faces, a search twice as long from another seed found one lower by over 0.1 eV for 29 (18%), by 1.12 eV at most, and only a higher one for 25. It found one for 1 of the 2 that had none.", "In 14 random cases with no spin in the narrower cells, VASP's r²SCAN+rVV10 gave the saddles' heights over their two ends within 0.008 eV of this program's on average (1.0% of their mean size), and 0.04 eV at worst."], "outcome": "On the lowest proposed path DFT couldn't converge this step's saddle, so the barrier is only an estimate, which may be too high or too low. The top is no stationary point: DFT relaxed it with its reacting coordinates held where PET-MAD's path was highest, and with springs on any other bond within the adsorbate that was about to part. ", "top_above_the_reactants_eV": {"clean": {"r²SCAN+rVV10": 1.32, "optB88-vdW": 1.22, "RPBE": 1.13}}, "in_rev-vdW-DF2": {"apart": {"Ru(CH2CHCH2)2(cod)*": "C to 1 Ru (×2)", "H*": "H to 3 Ru"}, "at_the_top": {"bonds_to_the_slab_Å": {"C2–Ru(s)": [2.26], "C5–Ru(s)": [2.26], "C7–Ru(s)": [2.14], "H38–Ru(s)": [1.73]}, "own_bonds_Å": {"C2–C5": 1.45, "C5–C7": 1.47, "Ru1–C10": 2.24, "Ru1–C13": 2.17, "C10–C13": 1.41, "Ru1–C15": 2.17, "C13–C15": 1.43, "Ru1–C18": 2.15, "Ru1–C20": 2.18, "C18–C20": 1.41, "C20–C22": 1.51, "C22–C25": 1.54, "Ru1–C28": 2.15, "C25–C28": 1.53, "Ru1–C30": 2.16, "C28–C30": 1.43, "C30–C32": 1.51, "C18–C35": 1.52, "C32–C35": 1.54}, "bader_charge_e": -0.06, "bader_charges_e": {"Ru1": 0.68, "C2": -0.12, "C5": -0.14, "C7": -0.17, "C10": -0.13, "C13": -0.08, "C15": -0.11, "C18": -0.15, "C20": -0.1, "C22": 0.06, "C25": 0.05, "C28": -0.08, "C30": -0.1, "C32": 0.05, "C35": 0.04}, "work_function_eV": {"the_layer_alone": 5.28, "with_it": 3.93}, "wavenumbers_cm-1": "842i 24 31 45 47 64 76 118 127 148 153 171 179 189 208 214 258 273 311 316 327 365 376 383 392 412 441 453 475 510 529 549 589 677 685 713 747 756 763 798 805 813 837 847 855 868 873 881 900 906 915 921 937 947 955 969 980 984 991 1002 1044 1053 1074 1120 1127 1147 1158 1163 1181 1188 1207 1212 1217 1272 1282 1298 1301 1313 1321 1345 1349 1383 1390 1412 1423 1425 1440 1446 1453 1461 1482 1613 2563 2652 2824 2868 2887 2901 2904 2910 2943 2956 2959 2974 2990 3011 3014 3019 3024 3024 3044 3058 3093 3104", "to_the_nearest_spectators_Å": ["H6–H(l) 2.35", "H37–H(l) 2.48", "H21–H(l) 2.51"]}}, "notes": ["Some of the clean face's values are from a cell of another width."], "doubts": ["Some of these results are doubtful; see the notes after them."], "notes_on_the_results": {"doubts": ["On PET-MAD 13 of 112 starts of Ru(CH2CHCH2)2(cod)* on the clean face broke up, so it may split as it lands. Its state is only the lowest that stayed whole."]}, "run_times": ["a search for a fragment's layers with the learned potential PET-MAD (138 atoms): 2,236 s on 16 vCPUs (AMD EPYC).", "anneals by molecular dynamics, and relaxations with a learned potential, and not DFT (116 atoms): 110 s on one shared H100.", "relaxations with a learned potential, and not DFT (116 atoms): 1 s on one shared H100.", "rev-vdW-DF2 relaxation of a slab in our DFT code, 5 runs (116 atoms): 65 to 144 s each on 16 vCPUs (AMD EPYC, Intel Xeon).", "rev-vdW-DF2 single point on a slab in our DFT code, with a search for lower electronic states, 4 runs (116 to 154 atoms): 39 to 1,262 s each on 16 vCPUs (AMD EPYC).", "a search for a fragment's poses with the learned potential PET-MAD (137 atoms): 1,658 s on 16 vCPUs (Intel Xeon).", "a search for a step's saddles with the learned potential PET-MAD, 2 runs (138 to 154 atoms): 6,831 to 9,261 s each on 16 vCPUs (AMD EPYC).", "a search for a fragment's poses among spectators with the learned potential PET-MAD (153 atoms): 697 s on 16 vCPUs (Intel Xeon).", "rev-vdW-DF2 search for a saddle and its ends in our DFT code, with the learned potential PET-MAD choosing the steps (154 atoms): 4,767 s on 16 vCPUs (AMD EPYC).", "r²SCAN+rVV10 single point on a slab in our DFT code, with a search for lower electronic states, 2 runs (116 to 154 atoms): 326 to 914 s each on 16 vCPUs (AMD EPYC, Intel Xeon).", "optB88-vdW single point on a slab in our DFT code, with a search for lower electronic states, 2 runs (116 to 154 atoms): 128 to 192 s each on 16 vCPUs (AMD EPYC, Intel Xeon).", "RPBE single point on a slab in our DFT code, with a search for lower electronic states, 2 runs (116 to 154 atoms): 71 to 97 s each on 16 vCPUs (AMD EPYC).", "rev-vdW-DF2 force constants of an adsorbate by finite differences in our DFT code, 7 runs (154 atoms): 1,129 to 4,132 s each on 16 vCPUs (AMD EPYC, Intel Xeon)."]}